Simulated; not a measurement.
{"formula": "InCr2F6", "space_group": "C2", "property": "refractive index and optical absorption", "method": {"name": "r²SCAN+U by independent particles, moved to HSE06's gap, without excitons, local fields, phonons or spin–orbit coupling", "program": "dft", "known_error": "We have no test on magnets, and in our tests on 54 other crystals with direct gaps over 1.2 eV, it missed the refractive index measured below the gap by 3% on average."}, "notes": ["In a magnet one shift for all transitions is crude, and those within an ion's own shell, which colour many such crystals, are missing.", "Spin–orbit coupling, which is left out, may change the gap and this spectrum.", "The onsets share the error of HSE06's gap. In our tests on 44 magnetic insulators of 3d metals, HSE06 missed the measured gap, mostly an edge of absorption, by 0.7 eV on average, and was usually too wide.", "The remaining notes are on the crystal's structure and ground state.", "In our tests on five chlorides and bromides, the gap in r²SCAN with a U was up to 1.5 eV too narrow. We have tested no fluoride, whose gap may be several eV too narrow.", "r²SCAN+U can choose the wrong magnetic order, or give one to a crystal that really has none."], "caution": "The crystal's structure or ground state is in some doubt; see the notes after the results.", "values": {"refractive_index_at_long_wavelengths": 1.63, "electronic_permittivity": 2.66, "refractive_index_at_589_nm": 1.67, "refractive_index_at_589_nm_by_polarisation": {"at 18° from c": 1.65, "along b": 1.67, "at 17° from a": 1.69}, "birefringence_at_long_wavelengths": 0.025, "birefringence_at_589_nm": 0.042, "abbe_number": 20, "onset_of_direct_absorption_at_1_per_μm_eV": 3.19, "onset_above_band_gap_eV": 0.02, "onset_of_direct_absorption_at_10_per_μm_eV": 4.92, "direct_absorption_at_589_nm_per_μm": 0, "efficiency_of_an_ideal_solar_cell_0.5_μm_thick_by_direct_absorption_percent": 1.8}, "structure": {"cell": {"a": 5.642, "b": 9.044, "c": 5.865, "beta": 91.29}, "sites": [["In", "2a", 0, 0, 0], ["Cr", "2b", 0, 0.3257, 0.5], ["Cr", "2b", 0, 0.662, 0.5], ["F", "4c", 0.1227, 0.49, 0.6835], ["F", "4c", 0.1374, 0.1841, 0.6997], ["F", "4c", 0.2029, 0.815, 0.6568]], "relaxed_in": "r²SCAN+U (U = 1 eV on Cr)", "starting_structure": "a calculated one from the Alexandria database"}, "ground_state": {"method": "r²SCAN+U", "program": "dft", "energy_above_hull_meV_per_atom": 87, "magnetic_order": "antiferromagnetic", "kind_of_order_is_decided_in_this_method": false}, "notes_on_the_results": {"notes": ["Every transition is moved up by 1.55 eV, which makes the least direct gap 3.19 eV, as in HSE06. That is also its band gap, to within 0.02 eV.", "The transition across r²SCAN+U's least direct gap is weak: its Kane energy 2|p|²/m is 0.08 eV, as a mean over polarisations. No transition at that point up to 3.0 eV higher has a mean Kane energy of 1 eV.", "The polarisations' onsets lie close together: their spread, from where one reaches 1 per μm to where all do, is 0.06 eV.", "Up to 10 eV, the mean ε₂, smoothed by 0.1 eV, has 5 peaks, of which the lowest in energy and the most prominent are 0.41 at 4.3 eV, 1.4 at 5.1 eV, 2.6 at 7.0 eV and 2.0 at 8.1 eV.", "Sunlight (AM1.5G) offers 1.1 mA/cm² above the band gap of 3.17 eV, of which a film 500 nm thick on a mirror, with no reflection at its front, absorbs 0.7. With only the radiative loss of a perfect absorber with that gap, a film's efficiency would be 1.8%.", "The remaining notes are on the crystal's structure and ground state.", "The magnetic order is undecided, since the lowest states are too close to rank with confidence.", "The gap depends on the order: in r²SCAN+U and on the same k-points, another state, with a net moment of 7.0 μB per formula unit, has a gap that is 0.12 eV narrower."]}, "run_times": {"this_property": ["HSE06 single point with band energies (18 atoms, 30 k-points, bands at 5 k-points, spin-polarised): 54 s on 16 vCPUs (AMD EPYC).", "r²SCAN+U single point with independent-particle optics (18 atoms, 144 k-points, 164 bands, k·p interpolation between the k-points, spin-polarised): 94 s on 16 vCPUs (AMD EPYC).", "r²SCAN+U single point with independent-particle optics (18 atoms, 144 k-points, 1 k-point for the optics, 48 empty bands, spin-polarised): 78 s on 16 vCPUs (AMD EPYC).", "Together these used 60 vCPU-minutes."]}}